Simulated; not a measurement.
{"material": "amorphous SiO₂/largely crystalline HfO₂ with an oxide layer of 75% In and 25% Ca", "family": "dipole layers between amorphous silica and largely crystalline hafnia", "design": {"dopant": "Ca", "codopant": "In", "share": 75}, "added_cations_1e14_per_cm2": {"Ca": 1.81, "In": 5.44}, "method": "Learned potentials made this structure. NEP89 quenched the two films, and PET-MAD relaxed them, and then, with every mass set to 25 u, melted the middle of the stack at 5000 K, held it at 3200 K for 4.5 ps, cooled it to 1400 K in 9 ps and then to 100 K, and relaxed it. r²SCAN at 500 eV (PAW, Γ point, dipole correction) then relaxed it for up to 12 steps, towards 0.12 eV/Å. Atoms tagged 0 stayed where the potentials put them, and those tagged 2 moved as one body. The undoped stacks' and crystalline oxides' values were calculated beforehand in the DFT code, with the same PAW files. A threshold shift is the vacuum step of a blank, which is the same stack with a layer of HfO₂, less this stack's.", "check_against_measurements": "This method missed its check: for six elements, differences between mean shifts were 0.32 V off, where 0.25 was allowed and predicting no change gives 0.44. That supports a large change's direction, and not its size. The other quantities are unchecked. No measured shift was compared for Ca. No measured shift was compared for In.", "limits": "There is no silicon channel, gate metal or fixed charge, and the layer was put at the interface by hand. The potentials have no explicit long-range electrostatics. PET-MAD's energies favour large dipoles more than r²SCAN's do, so it probably exaggerates differences between layers. The slab's free faces can set its gap. The melt's height is fixed by an assumed volume for each oxide, which the added thickness mostly repeats.", "note": "This is one small glass. Its step scatters from glass to glass by 0.6 to 1.2 V, depending on the layer, so only the mean of many is a prediction. A state's shares are as the DFT code divides it among the atoms, and another division would give other shares.", "zero_of_the_shifts": "The blank only adds HfO₂ to HfO₂, which should shift nothing, yet its vacuum step lies 0.26 ± 0.05 V from that of the stack with no layer, for an unknown cause. So the zero of these shifts is unsure by about that much, and those from the blank were mostly more negative than the measured ones.", "threshold_shift_of_all_cells_V": {"mean": -0.485, "standard_error": 0.079, "cells": 127, "mean_from_the_stack_with_no_layer": -0.219}, "r2SCAN": {"vacuum_step_hafnia_less_silica_eV": -1.259, "slab_gap_eV": 2.726, "highest_filled_state_shares": {"O": 0.95, "Si": 0.0, "Hf": 0.04, "In": 0.0, "Ca": 0.0}, "lowest_empty_state_shares": {"O": 0.48, "Si": 0.03, "Hf": 0.02, "In": 0.46, "Ca": 0.01}, "threshold_shift_V": -0.158, "largest_force_left_eV_per_angstrom": 0.101, "dopants": {"Ca": {"effective_coordination_number": 5.96, "oxygen_bond_angstrom": 2.365, "share_of_its_oxygens_on_Si": 0.54, "share_of_its_oxygens_on_Hf": 0.62}, "In": {"effective_coordination_number": 4.69, "oxygen_bond_angstrom": 2.116, "share_of_its_oxygens_on_Si": 0.78, "share_of_its_oxygens_on_Hf": 0.35}}, "Si_O_Si_bridges": 39, "oxygens_on_one_Si": 19, "O_O_bonds": 0}, "structure_from_the_learned_potentials": {"cell_angstrom": [10.5, 10.5, 29.0], "elements": "O O O O O O Si O O O O O Si Si O O Si O O Si O O Si Si O O O Si O Si Si O O O O O Si O O O Si O O Si Si Si O Si Si Si Si Si O O Si Si O O O O O Si O O Si O O O O O O O Hf O Hf Hf O Hf Hf Hf O Hf O O O O O O O Hf Hf O Hf Hf O O O O Hf O O O Hf O O O O Hf O O O O O Hf O O O Hf Hf Hf O Hf O O O Hf Hf O O O O O O O O O O Hf Hf O O O Hf O O O In O O O In Ca O O In O O Ca In In In O O", "tags": "1101110100001111010000111111010101100110101000101111100111111001100000012111212122221221212121112122112121121112211121111222212211221222212111221111111111111111111", "positions_angstrom": [[8.496, 2.956, 11.873], [2.062, 8.204, 11.949], [5.738, 10.232, 6.328], [4.492, 6.262, 11.46], [6.27, 4.646, 16.793], [5.392, 1.364, 13.313], [6.43, 6.566, 7.556], [1.781, 5.19, 12.873], [1.25, 0.537, 7.441], [0.655, 1.933, 5.32], [3.642, 8.702, 6.766], [6.142, 5.999, 9.078], [4.786, 1.795, 11.797], [5.155, 6.864, 10.09], [10.061, 1.337, 9.12], [5.92, 8.337, 13.334], [0.728, 7.141, 7.957], [2.236, 1.8, 9.504], [9.621, 7.134, 5.41], [8.644, 1.46, 8.295], [10.139, 5.967, 7.714], [3.02, 0.403, 5.648], [7.058, 5.866, 16.05], [9.153, 10.224, 11.703], [8.136, 9.113, 12.241], [10.439, 9.516, 11.045], [7.787, 6.581, 12.293], [2.66, 7.57, 16.166], [0.461, 9.756, 5.215], [6.977, 8.011, 12.116], [0.999, 1.764, 8.477], [4.243, 0.573, 10.862], [2.16, 6.698, 7.304], [0.924, 7.491, 9.552], [6.106, 2.41, 11.103], [4.944, 6.432, 6.842], [1.363, 0.512, 5.824], [7.809, 2.554, 9.178], [9.604, 0.737, 12.937], [7.773, 0.113, 8.069], [3.222, 0.481, 9.594], [8.379, 9.39, 5.898], [8.305, 2.555, 14.539], [7.14, 9.61, 6.956], [4.124, 10.233, 6.705], [3.674, 7.267, 7.477], [5.118, 10.148, 15.687], [10.28, 2.947, 6.305], [0.74, 4.544, 13.866], [8.476, 6.285, 13.742], [1.315, 8.682, 10.615], [7.636, 2.167, 10.732], [10.385, 9.776, 18.075], [0.056, 8.493, 7.361], [9.87, 8.713, 5.909], [4.494, 0.806, 14.607], [3.498, 10.143, 13.714], [8.5, 7.665, 14.572], [8.564, 5.994, 16.61], [9.888, 5.511, 13.861], [8.151, 0.625, 10.799], [9.252, 5.818, 6.358], [8.962, 2.128, 6.843], [6.129, 8.037, 10.724], [9.21, 2.327, 13.192], [9.746, 4.379, 5.714], [3.961, 7.389, 9.072], [6.796, 8.162, 7.619], [7.65, 5.815, 6.763], [4.055, 0.388, 8.199], [0.745, 3.134, 7.621], [2.27, 9.708, 9.791], [5.093, 6.685, 22.255], [1.68, 4.207, 19.802], [5.118, 0.696, 17.635], [8.728, 5.833, 18.627], [5.092, 2.801, 23.728], [6.687, 8.449, 19.707], [3.342, 4.097, 23.358], [1.548, 0.512, 18.243], [1.593, 2.801, 23.73], [6.844, 9.348, 23.356], [10.343, 0.318, 21.97], [6.842, 2.847, 21.774], [6.956, 1.772, 17.984], [5.095, 8.053, 23.726], [5.092, 10.493, 23.78], [3.5, 7.441, 17.682], [3.341, 2.846, 21.773], [1.503, 5.749, 18.39], [3.343, 9.347, 23.356], [8.486, 9.459, 19.693], [6.84, 4.097, 23.358], [10.297, 3.048, 19.658], [6.477, 9.748, 18.085], [10.309, 7.104, 18.294], [3.343, 0.319, 21.966], [5.23, 1.952, 15.886], [8.591, 6.683, 22.256], [10.346, 8.098, 21.769], [1.615, 9.552, 19.849], [8.539, 1.673, 20.184], [10.343, 9.345, 23.357], [3.293, 4.75, 17.792], [3.344, 5.57, 21.969], [9.961, 1.824, 18.132], [5.033, 1.756, 19.982], [1.592, 6.683, 22.254], [3.299, 2.128, 17.818], [1.788, 8.955, 16.0], [1.481, 6.509, 16.473], [8.593, 8.052, 23.727], [8.592, 10.494, 23.785], [6.822, 2.84, 19.684], [3.525, 7.245, 14.868], [1.34, 4.14, 15.334], [10.344, 2.845, 21.776], [8.479, 0.25, 18.105], [10.364, 8.497, 19.729], [3.432, 3.188, 19.54], [1.537, 1.713, 19.929], [5.094, 1.434, 22.255], [3.344, 8.096, 21.771], [1.592, 5.243, 23.781], [5.092, 5.243, 23.782], [5.041, 5.929, 18.154], [1.593, 1.433, 22.258], [8.594, 2.802, 23.731], [6.053, 7.111, 16.197], [0.962, 1.13, 16.309], [8.589, 5.243, 23.784], [6.841, 5.569, 21.968], [1.7, 6.984, 20.016], [6.846, 8.098, 21.77], [1.592, 8.052, 23.725], [6.845, 0.321, 21.968], [1.594, 10.492, 23.783], [3.396, 8.558, 19.639], [10.342, 4.097, 23.36], [4.566, 4.291, 14.489], [5.052, 9.44, 20.201], [8.738, 7.01, 20.244], [8.595, 1.434, 22.259], [10.34, 5.569, 21.97], [8.405, 4.164, 19.669], [3.118, 1.727, 14.782], [3.784, 8.166, 13.049], [0.123, 3.054, 13.459], [4.822, 6.915, 19.945], [5.257, 4.257, 19.385], [6.806, 8.877, 15.351], [10.112, 2.949, 16.202], [3.657, 2.888, 11.871], [6.891, 6.734, 18.564], [3.262, 3.449, 15.98], [10.38, 4.508, 18.11], [8.389, 9.87, 16.294], [10.058, 8.103, 16.238], [3.718, 4.729, 12.644], [6.373, 3.309, 14.827], [1.775, 0.14, 14.784], [3.424, 10.129, 18.158], [7.307, 5.325, 14.489]]}, "structure_after_r2SCAN": {"cell_angstrom": [10.5, 10.5, 29.0], "elements": "O O O O O O Si O O O O O Si Si O O Si O O Si O O Si Si O O O Si O Si Si O O O O O Si O O O Si O O Si Si Si O Si Si Si Si Si O O Si Si O O O O O Si O O Si O O O O O O O Hf O Hf Hf O Hf Hf Hf O Hf O O O O O O O Hf Hf O Hf Hf O O O O Hf O O O Hf O O O O Hf O O O O O Hf O O O Hf Hf Hf O Hf O O O Hf Hf O O O O O O O O O O Hf Hf O O O Hf O O O In O O O In Ca O O In O O Ca In In In O O", "tags": "1101110100001111010000111111010101100110101000101111100111111001100000012111212122221221212121112122112121121112211121111222212211221222212111221111111111111111111", "positions_angstrom": [[8.435, 2.852, 11.807], [1.889, 8.194, 11.938], [5.738, 10.232, 6.328], [4.415, 6.243, 11.431], [6.061, 4.415, 16.606], [5.253, 1.298, 13.259], [6.43, 6.566, 7.556], [1.581, 4.998, 12.699], [1.25, 0.537, 7.441], [0.655, 1.933, 5.32], [3.642, 8.702, 6.766], [6.142, 5.999, 9.078], [4.696, 1.768, 11.736], [5.127, 6.838, 10.073], [10.055, 1.35, 9.121], [5.822, 8.254, 13.232], [0.728, 7.141, 7.957], [2.224, 1.765, 9.507], [9.621, 7.134, 5.41], [8.644, 1.46, 8.295], [10.139, 5.967, 7.714], [3.02, 0.403, 5.648], [6.787, 5.64, 15.8], [9.058, 10.123, 11.594], [8.112, 8.97, 12.147], [10.349, 9.499, 10.884], [7.629, 6.439, 12.119], [2.416, 7.366, 15.875], [0.461, 9.756, 5.215], [6.909, 7.921, 12.049], [0.999, 1.764, 8.477], [4.187, 0.513, 10.841], [2.16, 6.698, 7.304], [0.897, 7.432, 9.544], [6.031, 2.359, 11.055], [4.944, 6.432, 6.842], [1.363, 0.512, 5.824], [7.769, 2.536, 9.149], [9.526, 0.586, 12.858], [7.773, 0.113, 8.069], [3.185, 0.432, 9.572], [8.379, 9.39, 5.898], [8.112, 2.335, 14.426], [7.14, 9.61, 6.956], [4.124, 10.233, 6.705], [3.674, 7.267, 7.477], [4.864, 9.978, 15.529], [10.28, 2.947, 6.305], [0.567, 4.388, 13.737], [8.274, 6.071, 13.573], [1.236, 8.661, 10.56], [7.549, 2.096, 10.676], [10.102, 9.551, 17.82], [0.056, 8.493, 7.361], [9.87, 8.713, 5.909], [4.261, 0.648, 14.465], [3.373, 10.011, 13.51], [8.258, 7.445, 14.405], [8.284, 5.788, 16.367], [9.686, 5.303, 13.696], [8.032, 0.544, 10.74], [9.252, 5.818, 6.358], [8.962, 2.128, 6.843], [6.056, 8.044, 10.669], [9.073, 2.157, 13.119], [9.746, 4.379, 5.714], [3.961, 7.389, 9.072], [6.796, 8.162, 7.619], [7.65, 5.815, 6.763], [4.055, 0.388, 8.199], [0.745, 3.134, 7.621], [2.234, 9.654, 9.742], [4.753, 6.479, 21.988], [1.351, 4.011, 19.553], [4.822, 0.46, 17.495], [8.407, 5.622, 18.365], [4.753, 2.595, 23.461], [6.398, 8.234, 19.446], [3.003, 3.891, 23.091], [1.245, 0.317, 17.992], [1.253, 2.596, 23.464], [6.504, 9.142, 23.089], [10.003, 0.112, 21.703], [6.503, 2.642, 21.507], [6.666, 1.539, 17.764], [4.756, 7.848, 23.459], [4.753, 10.288, 23.513], [3.263, 7.256, 17.379], [3.001, 2.641, 21.506], [1.169, 5.535, 18.117], [3.003, 9.142, 23.089], [8.191, 9.261, 19.448], [6.501, 3.892, 23.091], [9.979, 2.838, 19.411], [6.219, 9.492, 17.792], [9.986, 6.886, 18.039], [3.003, 0.114, 21.699], [4.908, 1.777, 15.784], [8.251, 6.478, 21.989], [10.007, 7.892, 21.502], [1.308, 9.348, 19.606], [8.228, 1.47, 19.918], [10.004, 9.139, 23.09], [2.992, 4.563, 17.582], [3.004, 5.364, 21.702], [9.699, 1.602, 17.888], [4.711, 1.542, 19.709], [1.253, 6.478, 21.987], [2.932, 1.919, 17.617], [1.575, 8.757, 15.64], [1.196, 6.37, 16.233], [8.254, 7.847, 23.46], [8.253, 10.288, 23.518], [6.506, 2.649, 19.428], [3.274, 6.966, 14.582], [1.158, 4.021, 15.215], [10.004, 2.639, 21.509], [8.209, 0.051, 17.872], [10.064, 8.283, 19.47], [3.106, 3.0, 19.314], [1.203, 1.507, 19.706], [4.754, 1.228, 21.988], [3.004, 7.891, 21.504], [1.253, 5.037, 23.514], [4.753, 5.038, 23.516], [4.744, 5.73, 17.896], [1.253, 1.228, 21.991], [8.254, 2.597, 23.464], [5.749, 6.857, 15.919], [0.709, 0.883, 16.046], [8.25, 5.037, 23.517], [6.502, 5.364, 21.701], [1.378, 6.777, 19.739], [6.507, 7.892, 21.503], [1.253, 7.846, 23.458], [6.506, 0.116, 21.701], [1.254, 10.287, 23.516], [3.082, 8.352, 19.368], [10.002, 3.892, 23.093], [4.39, 4.12, 14.407], [4.746, 9.251, 19.876], [8.392, 6.811, 19.978], [8.255, 1.229, 21.992], [10.001, 5.364, 21.703], [8.08, 3.958, 19.409], [2.864, 1.558, 14.548], [3.701, 8.055, 12.886], [-0.019, 2.862, 13.427], [4.511, 6.71, 19.685], [4.947, 4.046, 19.136], [6.55, 8.685, 15.258], [9.919, 2.753, 15.991], [3.605, 2.898, 11.762], [6.584, 6.549, 18.29], [3.035, 3.226, 15.803], [10.06, 4.291, 17.86], [8.153, 9.709, 16.048], [9.845, 7.944, 15.989], [3.564, 4.714, 12.619], [6.156, 3.045, 14.706], [1.527, -0.037, 14.454], [3.096, 9.901, 17.889], [7.078, 5.088, 14.252]]}, "run_times": ["melt and quench of 2 cells with the learned potential PET-MAD, 64 runs (163 atoms): 2,152 to 5,158 s each on 4 vCPUs (AMD EPYC, Intel Xeon).", "r²SCAN relaxation, 127 runs (163 atoms): 127 to 1,056 s each on 16 vCPUs (AMD EPYC, Intel Xeon).", "HSE06 single point, 4 runs (163 atoms): 449 to 488 s each on 16 vCPUs (AMD EPYC)."]}